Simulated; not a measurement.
{"material": "amorphous In₁₂Te₈₈", "family": "selector and phase-change alloys", "design": {"base": "Te", "second": "In", "second_percent": 12, "third": null, "third_percent": 0, "fourth": null, "fourth_percent": 0}, "nominal_atomic_percent": {"In": 12.0, "Te": 88.0}, "method": "One cell of this glass. A learned potential (a NEP) made a melt of about 100 atoms at 1400 K. The DFT code then cooled it on r²SCAN+rVV10's own forces, from 1200 to 300 K at 14 K/ps under 0.3 GPa, at Γ, with large-core PAW datasets, a cutoff of 300 eV, a smearing of 0.15 eV, steps of 12 fs and a loose convergence of the electrons. It then relaxed the atoms and the volume at 0 K, with its usual datasets. One cell's values scatter about the glass's. The load was chosen to bring six trial glasses near their measured densities when a learned potential cooled them. So fast a quench leaves more disorder than a real glass has, and the composition may really crystallise or unmix. The DFT code calculated the cells in r²SCAN+rVV10 at Γ, without spin. A cell counts as relaxed if no force is over 0.15 eV/Å. A learned potential proposes how the ions follow a strain or a field, and directions in which it slides are pinned. That can leave one cell's modulus a fifth too high. The moduli are Voigt's averages, an upper bound. Neighbours are counted within 0.4 Å of the sum of their covalent radii but not across four-membered rings, and their means are over the atoms. The mean bond length averages each kind of bond's median. The formation energy is from the elements' crystals, in the same build and at the same cutoff but on their own k-meshes, with no correction. The electrons' responses are plain r²SCAN's. ε∞ and the Born charges are by perturbation theory, on a shifted 2×2×2 mesh. The spectrum is the DFT code's, of independent electrons on a 2×2×2 mesh, with the empty bands raised by HSE06's shift. Tauc's line is fitted where α is 100,000 to 400,000 per cm. The index is at 1550 nm, from that spectrum alone. The index leaves out the defects' absorption, below the Tauc gap or under 0.25 eV in r²SCAN. From that cut up to the foot of the range of Tauc's fit, or to 0.2 eV above the cut if that is higher, ε₂ is capped by a curve of Tauc's form, (1 − cut/E)², which is scaled to meet the spectrum there, so that ε₂ falls to zero with no step. That shape is a choice. The cut, and the share of ε₂ that the cap keeps, are the whole glass's. A nearly gapless cell's index can be a fifth from the others'. In plain r²SCAN this cell's gap is 0.34 eV at Γ, but 0.01 eV on the spectrum's mesh, so a gap at Γ overstates its band gap.", "check_against_measurements": "None of these values has been checked against measurements.", "atoms_in_the_cell": {"In": 12, "Te": 88}, "density_g_per_cm3": 5.802, "youngs_modulus_gpa": null, "mean_coordination": 2.68, "mean_bond_length_angstrom": 2.856, "formation_energy_ev_per_atom": -0.008, "refractive_index": 4.646, "tauc_gap_ev": 0.679, "bulk_modulus_gpa": null, "shear_modulus_gpa": null, "hse06_gap_between_levels_at_gamma_ev": 0.486, "failures": ["It gave no response to a field. Its gap in r²SCAN is under 0.25 eV, at Γ or on a 2×2×2 mesh, which is too narrow for a response to a field."], "structure_relaxed_by_dft": {"cubic_cell_side_angstrom": 15.337, "positions_angstrom": {"In": [[1.676, 4.673, 8.339], [4.267, 10.0, 5.516], [4.586, 5.658, 3.985], [4.535, 13.697, 6.666], [14.568, 11.056, 15.079], [11.11, 7.205, 3.154], [6.789, 10.582, 8.85], [12.723, 3.355, 9.214], [14.058, 10.167, 3.365], [0.181, 10.318, 11.197], [11.147, 3.304, 1.223], [8.719, 13.304, 7.271]], "Te": [[10.784, 4.407, 14.02], [12.874, 8.3, 5.064], [0.886, 15.217, 2.815], [11.184, 0.969, 9.044], [6.235, 11.44, 2.445], [0.391, 11.969, 4.786], [7.347, 8.214, 15.044], [8.261, 12.728, 10.0], [4.069, 11.232, 8.158], [10.787, 5.161, 10.232], [7.184, 12.592, 15.087], [10.912, 10.369, 0.29], [6.995, 15.219, 3.611], [3.284, 6.506, 6.659], [7.614, 1.069, 0.883], [0.463, 12.913, 8.136], [14.41, 14.455, 4.814], [14.953, 6.325, 11.299], [6.137, 8.007, 4.714], [10.951, 9.336, 8.346], [12.384, 2.315, 4.562], [0.713, 13.149, 10.882], [3.926, 14.888, 0.939], [4.13, 12.489, 4.02], [12.67, 4.488, 6.563], [3.695, 1.541, 4.131], [12.6, 7.256, 0.563], [13.027, 2.887, 12.981], [13.542, 13.93, 14.013], [9.27, 9.89, 11.728], [4.779, 2.35, 1.164], [15.083, 8.458, 1.221], [2.634, 9.357, 12.212], [2.721, 5.641, 10.9], [11.077, 0.997, 11.865], [8.705, 3.423, 2.661], [12.979, 11.19, 8.351], [5.513, 14.645, 10.3], [3.203, 8.166, 9.763], [6.116, 6.448, 7.372], [10.293, 9.699, 5.678], [13.254, 10.081, 12.78], [12.732, 0.984, 1.627], [7.917, 4.799, 13.086], [4.104, 2.505, 8.085], [1.84, 3.412, 13.355], [5.84, 4.441, 9.613], [3.432, 1.15, 10.524], [6.809, 15.298, 6.695], [15.176, 2.345, 2.079], [15.123, 5.094, 14.14], [2.141, 5.189, 2.64], [5.758, 10.822, 13.599], [8.479, 12.95, 3.259], [10.932, 14.032, 5.78], [12.565, 12.061, 1.805], [9.701, 7.811, 13.508], [13.382, 14.27, 11.249], [1.878, 9.071, 4.288], [0.768, 14.87, 14.509], [9.284, 9.332, 2.223], [5.927, 5.149, 1.349], [12.251, 7.292, 11.391], [0.27, 3.484, 5.972], [0.017, 2.399, 9.37], [14.801, 6.893, 8.41], [7.59, 8.275, 10.18], [9.983, 5.452, 7.295], [0.649, 5.971, 4.818], [9.18, 13.562, 13.235], [13.063, 5.056, 2.35], [10.077, 15.319, 15.174], [8.228, 3.001, 8.924], [3.63, 12.422, 12.567], [7.812, 0.955, 10.866], [2.77, 9.618, 1.658], [3.929, 6.266, 15.109], [9.077, 5.693, 4.44], [6.737, 2.357, 13.126], [9.877, 1.174, 4.823], [5.706, 7.021, 13.026], [2.525, 0.415, 6.547], [7.656, 10.925, 6.206], [0.142, 9.753, 8.34], [1.776, 11.992, 0.544], [5.589, 3.287, 5.258], [4.312, 14.997, 13.531], [0.279, 1.428, 12.128]]}}, "notes_on_the_results": {"why_null": "Values of youngs_modulus_gpa, bulk_modulus_gpa and shear_modulus_gpa that aren't known to be sound are left out."}, "run_times": ["melt and quench on a learned NEP in LAMMPS, and an anneal on PET-MAD-S 1.6, of which only 4 hot melts are used here, 6 runs (100 atoms): 695 to 1,395 s each on 4 vCPUs (AMD EPYC, Intel Xeon).", "r²SCAN+rVV10 dynamics in the DFT code, for one of a quench's four stages, 16 runs (100 atoms): 155 to 259 s each on one H100.", "r²SCAN+rVV10 relaxation, 4 runs (100 atoms): 211 to 1,455 s each on 8 vCPUs (AMD EPYC, Intel Xeon).", "r²SCAN optical spectrum and HSE06 levels in the DFT code, 4 runs (100 atoms): 132 to 461 s each on 16 vCPUs (AMD EPYC, Intel Xeon).", "r²SCAN+rVV10 elastic constants in the DFT code, with the ions' moves proposed by the learned potential PET-MAD-S 1.6, 4 runs (100 atoms): 158 to 306 s each on 16 vCPUs (AMD EPYC).", "r²SCAN response to a field in the DFT code, 2 runs (100 atoms): 29 to 40 s each on one H100.", "r²SCAN+rVV10 force constants in the DFT code, along moves proposed by the learned potential PET-MAD-S 1.6, 2 runs (100 atoms): 119 to 272 s each on 16 vCPUs (AMD EPYC, Intel Xeon)."]}